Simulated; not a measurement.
{"formula": "Ni2RhTe4", "space_group": "P-1", "property": "relaxed structure and formation energy", "method": {"name": "r²SCAN", "program": "dft", "known_error": "On compounds other than oxides and halides in our tests, it missed measured formation enthalpies by 0.06 eV per atom and volumes by 1.6% on average. Its competing phases and elements may have used any of our builds. Put on one zero, their energies agreed within 0.13 meV per atom in nine of ten, but about one magnetic run in fifty ended in another state."}, "notes": ["A learned potential took the relaxation's first steps, and DFT finished it. No distortion of lower symmetry was looked for, except any that an order of spins or orbitals brings, so the crystal may be unstable against one.", "The values with spin–orbit coupling rest on a further run, with no atom moved. All the others leave it out.", "The hull is built from a list of measured and predicted phases of these elements, in the same method. Most of those were relaxed by a learned potential and then loosely by DFT, which in a few left the potential's cell as it was.", "In our tests the cohesive energies of 22 transition metals missed by 0.4 eV per atom on average, and a compound carries its elements' errors in proportion.", "The states at the Fermi level are averaged over about 0.1 eV.", "A label such as Te1 counts that element's sites, in the structure's order.", "The formation energy is relative to ferromagnetic fcc Ni, fcc Rh and trigonal Te."], "structure": {"cell": {"a": 4.166, "b": 6.328, "c": 6.373, "alpha": 66.85, "beta": 78.49, "gamma": 85.25}, "sites": [["Ni", "2i", 0.4011, 0.3349, 0.4318], ["Rh", "1a", 0, 0, 0], ["Te", "2i", 0.066, 0.4504, 0.7559], ["Te", "2i", 0.4198, 0.0322, 0.257]], "relaxed_in": "r²SCAN", "before_relaxation": {"source": "a calculated one from the Alexandria database", "space_group": "P-1", "cell": {"a": 4.197, "b": 6.345, "c": 6.386, "alpha": 67.24, "beta": 78.24, "gamma": 85.27}, "sites": [["Ni", "2i", 0.4058, 0.339, 0.4295], ["Rh", "1a", 0, 0, 0], ["Te", "2i", 0.0607, 0.4501, 0.7605], ["Te", "2i", 0.4183, 0.0295, 0.2588]]}}, "values": {"formation_energy_eV_per_atom": -0.294, "energy_above_hull_meV_per_atom": 25, "cohesive_energy_eV_per_atom": 3.7, "band_gap_eV": 0.0, "states_at_fermi_level_per_eV_per_atom": 0.45, "unenhanced_sommerfeld_coefficient_mJ_per_K2_per_mol_of_atoms": 1.06, "density_g_per_cm3": 8.01, "volume_Å3_per_atom": 21.63, "magnetic_order": "none", "formation_energy_with_spin_orbit_eV_per_atom": -0.285, "band_gap_with_spin_orbit_eV": 0.0, "states_at_fermi_level_with_spin_orbit_per_eV_per_atom": 0.45, "dimensions_of_bonding": 3, "is_polar": false, "nearest_neighbours_Å": {"Ni–Te": 2.51, "Rh–Te": 2.66}, "neighbours": {"Ni": "5 Te at 2.51 to 2.57 Å and 1 Ni at 2.79 Å", "Rh": "6 Te (2 at 2.66, 2 at 2.68 and 2 at 2.69 Å) [RhTe₆ octahedron, angles 78 to 102°]", "Te1": "3 Ni (1 at 2.51, 1 at 2.52 and 1 at 2.57 Å) and 1 Rh at 2.66 Å", "Te2": "2 Ni at 2.56 Å, 2 Rh at 2.68 and 2.69 Å and 1 Te at 3.16 Å"}, "shortest_distances_of_other_pairs_Å": {"Ni–Rh": 3.54}, "lowest_mixture_of_other_formulas": [{"formula": "Ni3Te4", "space_group": "Fd-3m", "share_of_atoms": 0.5, "formation_energy_eV_per_atom": -0.221, "structure_is_by_analogy": true}, {"formula": "NiRh2Te4", "space_group": "Fd-3m", "share_of_atoms": 0.5, "formation_energy_eV_per_atom": -0.417, "structure_is_by_analogy": true}], "energy_above_that_mixture_meV_per_atom": 25}, "notes_on_the_results": {"notes": ["Through its 5 Te, Ni shares edges with 3 Ni and 1 Rh, and corners with 2 Ni (Ni–Te–Ni 112°) and 5 Rh. Through its 6 Te, Rh shares edges with 2 Ni and 2 Rh, and corners with 10 Ni.", "Another structure of this formula, one built by analogy with a form of Ni₂RhS₄, in space group Imma, lies 22 meV per atom below the crystal. That structure has a formation energy of −0.316 eV per atom and 22.3 Å³ per atom, and is listed with 14 atoms in its primitive cell. On its own mesh of k-points, that structure's gap is zero in r²SCAN.", "No lower state came from starting with parallel or opposed spins."]}, "run_times": {"relaxation_and_ground_state": ["The learned potential PET-OMat, first guess at the structure, which DFT may not use (7 atoms): 9 s on 4 vCPUs (AMD EPYC).", "r²SCAN single point, 6 runs (7 atoms): from 17 s (72 k-points, spin-polarised) to 19 s (240 k-points, light settings) on 4 vCPUs, summing to 1.8 min.", "r²SCAN single point, 9 runs: from 11 s (7 atoms, 225 k-points, spin-polarised, light settings) to 26 s (14 atoms, 135 k-points, spin-polarised, light settings) on 16 vCPUs (AMD EPYC), summing to 2.5 min.", "r²SCAN relaxation (7 atoms, 270 k-points, 6 steps): 15 s on 16 vCPUs (AMD EPYC).", "r²SCAN single point with band energies (7 atoms, 300 k-points, bands at 841 k-points): 21 s on 16 vCPUs (AMD EPYC).", "r²SCAN single point with density of states (7 atoms, 140 k-points, 1,120-point k-mesh for the density of states): 12 s on 16 vCPUs (AMD EPYC).", "r²SCAN+SOC single point with density of states (7 atoms, 140 k-points, 1,120-point k-mesh for the density of states): 53 s on 16 vCPUs (AMD EPYC).", "Together these used 74 vCPU-minutes."]}}